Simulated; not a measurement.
{"formula": "ZnInRhO4", "space_group": "Imma", "property": "Bader charges", "method": {"name": "r²SCAN, with Bader's analysis of the density", "program": "our DFT code", "known_error": "In our tests on over 100 crystals, our DFT code's and VASP's mean charges of an element differed by 0.01 e in the median, and by about 0.3 e at most, in perchlorates, where our DFT code's match a calculation with all the electrons."}, "notes": ["Sites are numbered by element in the order of the structure's list, and are given only where an element's atoms differ by 0.05 e or more.", "A Bader charge is not an oxidation state: in a salt it's usually smaller, and in an alloy it also counts how the atoms share the space.", "Our own script averages the atoms' charges, and gives any maximum of the density on a bond between two like atoms of a non-metal or metalloid to those atoms.", "The remaining notes are on the crystal's structure and ground state.", "The gap of an oxide of Zn, Cd, In or tetravalent Sn in r²SCAN is often half the real one."], "structure": {"cell": {"a": 6.138, "b": 6.215, "c": 8.686}, "sites": [["Zn", "4e", 0, 0.25, 0.6192], ["In", "4a", 0, 0, 0], ["Rh", "4c", 0.25, 0.25, 0.25], ["O", "8h", 0, 0.0243, 0.2501], ["O", "8i", 0.2402, 0.25, 0.0122]], "relaxed_in": "r²SCAN", "starting_structure": "a calculated one from the Alexandria database"}, "values": {"mean_charges_e": {"Zn": 1.34, "In": 1.95, "Rh": 1.33, "O": -1.15}, "charges_of_unlike_sites_e": {"O1": -1.1, "O2": -1.2}, "mean_basin_volumes_Å3": {"Zn": 11.5, "In": 11.1, "Rh": 11.9, "O": 12.1}}, "ground_state": {"method": "r²SCAN", "program": "our DFT code", "energy_above_hull_meV_per_atom": 30, "magnetic_order": "none"}, "run_times": {"this_property": ["Our DFT code, r²SCAN single point with Bader charges (14 atoms, 6×6×6 k-mesh): 19 s on 4 vCPUs (AMD EPYC)."]}}